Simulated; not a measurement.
{"formula": "Ba2InO3Br", "space_group": "P4/nmm", "property": "electronic permittivity and Born charges", "method": {"name": "HSE06 perturbation theory, with the ions held, on the structure from r²SCAN", "program": "dft", "known_error": "In our tests of HSE06 on 19 crystals without moments, the electronic permittivity was typically 2% from the measured one, and at worst 35% too low."}, "notes": ["Those differ slightly, which adds to the error of any difference between the runs, and can by itself fail a check.", "The indices and the reflectance, at normal incidence, hold well below the gap and above the vibrations, and the polarisability is by Clausius and Mossotti's relation. A single permittivity is a mean over directions, and the single index and the reflectance follow from the mean electronic permittivity. The principal indices are listed lowest first, and the birefringence is their spread.", "Tensors have x along a and y in the plane of a and b, and a Born tensor is that of the atom at its site's listed position, with a row for each direction of the field. An element's sites are numbered in the structure's order.", "The structure's stability wasn't tested in HSE06.", "The remaining notes are on the crystal's structure and ground state.", "The gap in r²SCAN is typically 20 to 30% too narrow, by our tests."], "caution": "Some of these results are doubtful; see the notes after them.", "structure": {"origin_choice": 2, "cell": {"a": 4.26, "c": 15.612}, "sites": [["Ba", "2c", 0.25, 0.25, 0.0912], ["Ba", "2c", 0.25, 0.25, 0.3374], ["In", "2c", 0.25, 0.25, 0.7947], ["O", "2c", 0.25, 0.25, 0.9284], ["O", "4f", 0.75, 0.25, 0.2277], ["Br", "2c", 0.25, 0.25, 0.5779]], "relaxed_in": "r²SCAN", "starting_structure": "a calculated one from the Materials Project"}, "values": {"electronic_permittivity": 3.82, "refractive_index": 1.95, "principal_refractive_indices": [1.949, 1.956, 1.956], "birefringence": 0.006, "reflectance_below_the_gap": 0.104, "electronic_polarisability_Å3_per_formula_unit": 16.4, "electronic_permittivity_tensor": [[3.82, 0, 0], [0, 3.82, 0], [0, 0, 3.8]], "born_charges_e": [{"site": "Ba1", "mean": 2.62, "tensor": [[2.46, 0, 0], [0, 2.46, 0], [0, 0, 2.95]]}, {"site": "Ba2", "mean": 2.62, "tensor": [[2.61, 0, 0], [0, 2.61, 0], [0, 0, 2.65]]}, {"site": "In", "mean": 3.27, "tensor": [[3.55, 0, 0], [0, 3.55, 0], [0, 0, 2.71]]}, {"site": "O1", "mean": -2.35, "tensor": [[-2.07, 0, 0], [0, -2.07, 0], [0, 0, -2.93]]}, {"site": "O2", "mean": -2.42, "tensor": [[-2.27, 0, 0], [0, -3.01, 0], [0, 0, -1.97]]}, {"site": "Br", "mean": -1.33, "tensor": [[-1.27, 0, 0], [0, -1.27, 0], [0, 0, -1.44]]}]}, "ground_state": {"method": "r²SCAN", "program": "dft", "energy_above_hull_meV_per_atom": 0, "magnetic_order": "none"}, "notes_on_the_results": {"notes": ["The field's k-mesh was a little too coarse. So HSE06's response is corrected by two thirds of the change that r²SCAN shows from that mesh to a converged one, since HSE06's electronic permittivity changed by about that share in our tests. Uncorrected, the mean electronic permittivity is 3.79."]}, "run_times": {"this_property": ["HSE06 single point (14 atoms, 16 k-points): 9 s on 16 vCPUs (AMD EPYC).", "HSE06 DFPT permittivity and Born charges with their ground state (14 atoms, 16 k-points): 4.5 min on 16 vCPUs (AMD EPYC).", "r²SCAN DFPT permittivity and Born charges with their ground state (14 atoms, 16 k-points): 53 s on 4 vCPUs (AMD EPYC).", "r²SCAN DFPT permittivity and Born charges with their ground state (14 atoms, 50 k-points, further k-points of its own for the field's response): 19 s on 16 vCPUs (AMD EPYC).", "Together these used 82 vCPU-minutes."]}}